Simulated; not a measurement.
{"formula": "Ba2Pd5Si4", "space_group": "Fmmm", "property": "Bader charges", "method": {"name": "r²SCAN, with Bader's analysis of the density", "program": "our DFT code", "known_error": "In our tests on over 100 crystals, our DFT code's and VASP's mean charges of an element differed by 0.01 e in the median, and by about 0.3 e at most, in perchlorates, where our DFT code's match a calculation with all the electrons."}, "notes": ["Sites are numbered by element in the order of the structure's list, and are given only where an element's atoms differ by 0.05 e or more.", "A Bader charge is not an oxidation state: in a salt it's usually smaller, and in an alloy it also counts how the atoms share the space.", "Our own script averages the atoms' charges, and gives any maximum of the density on a bond between two like atoms of a non-metal or metalloid to those atoms.", "Electrons between the atoms, as in an electride, count as an atom's unless the density has a maximum there."], "values": {"mean_charges_e": {"Ba": 1.3, "Pd": -0.8, "Si": 0.34}, "charges_of_unlike_sites_e": {"Pd1": -0.88, "Pd2": -0.75, "Pd3": -0.81}, "mean_basin_volumes_Å3": {"Ba": 26.1, "Pd": 21.3, "Si": 16.2}}, "structure": {"cell": {"a": 6.13, "b": 11.226, "c": 12.993}, "sites": [["Ba", "8i", 0, 0, 0.3583], ["Pd", "4a", 0, 0, 0], ["Pd", "8e", 0.25, 0.25, 0], ["Pd", "8f", 0.25, 0.25, 0.25], ["Si", "16m", 0, 0.1618, 0.1258]], "relaxed_in": "r²SCAN", "starting_structure": "a calculated one from the Alexandria database"}, "ground_state": {"method": "r²SCAN", "program": "our DFT code", "energy_above_hull_meV_per_atom": 69, "magnetic_order": "none"}, "notes_on_the_results": {"notes": ["The remaining notes are on the crystal's structure and ground state.", "Another structure of this formula, one built by analogy with a form of Ba₂Pd₅Ge₄, in space group Cmce, lies 69 meV per atom below the crystal."]}, "run_times": {"this_property": ["Our DFT code, r²SCAN single point with Bader charges (11 atoms, 8×8×8 k-mesh): 16 s on 16 vCPUs (Intel Xeon)."]}}